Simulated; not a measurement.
{"formula": "ZrS2Cl2", "space_group": "C2/m", "property": "one free layer's structure and bands, and the energy to peel it off the crystal", "method": {"name": "r²SCAN+rVV10, with HSE06 for the gap that is marked so", "program": "dft", "known_error": "In our tests its exfoliation energies lay within the wide scatter of measurements for three crystals and 35% under the one measurement for a fourth, the gaps of 11 monolayers were on average a fifth narrower than tunnelling spectra give on a substrate (which itself narrows them), and the ionisation energies of three dichalcogenides were within 0.15 eV of the usual values on a substrate, so that with the narrow gaps their affinities came out 0.4 to 0.6 eV too large, while wide-gap BN's ionisation energy was 1.5 eV too small. Those tests were all without HSE06."}, "notes": ["Here k is in the reciprocal vectors of the layer's cell.", "The layer's values leave out spin–orbit coupling.", "The shortest contact between the crystal's layers is S–S.", "The layer was relaxed with about 14 Å of vacuum between its images, keeping its symmetry, and wasn't tested for distortions or unstable vibrations. Its cell is converged to about 0.3% by its stress, with any steps made between relaxations in fixed cells.", "The space group and the ground state are the bulk crystal's, as are the sizes of the errors in the later notes, though their warnings about the method hold for the layer too.", "The remaining notes are on the crystal's structure and ground state.", "The gap in r²SCAN+rVV10 is typically 20 to 30% too narrow, by our tests."], "caution": "Some of these results are doubtful; see the notes after them.", "structure": {"free_layer": {"layer_group_in_its_standard_setting": "c2/m11", "cell": {"a": 6.411, "b": 6.743, "gamma": 118.39}, "columns": ["element", "x", "y", "height_Å"], "atoms": [["Zr", 0.1441, 0.2883, 0.0], ["Zr", 0.8559, 0.7117, 0.0], ["S", 0.9776, 0.0, -1.984], ["S", 0.719, 0.0, -0.765], ["S", 0.2809, 0.0, 0.765], ["S", 0.0224, 0.0, 1.984], ["Cl", 0.1046, 0.5761, -1.498], ["Cl", 0.5285, 0.4239, -1.498], ["Cl", 0.4715, 0.5761, 1.498], ["Cl", 0.8954, 0.4239, 1.498]], "relaxed_in": "r²SCAN+rVV10"}, "bulk_crystal": {"cell": {"a": 6.387, "b": 11.893, "c": 6.611, "beta": 111.53}, "sites": [["Zr", "4g", 0, 0.1439, 0], ["S", "4i", 0.1453, 0, 0.3236], ["S", "4i", 0.3296, 0, 0.125], ["Cl", "8j", 0.2734, 0.2883, 0.242]], "relaxed_in": "r²SCAN+rVV10", "starting_structure": "a calculated one from the Alexandria database"}}, "values": {"exfoliation_energy_meV_per_Å2": 14.3, "exfoliation_energy_meV_per_atom": 54, "layer_band_gap_eV": 1.93, "layer_gap_is_direct": null, "layer_least_direct_gap_eV": 1.98, "layer_least_direct_gap_at": "a point near k = (0.3, −0.15)", "layer_band_gap_hse06_eV": 2.62, "layer_ionisation_energy_eV": 6.48, "layer_electron_affinity_eV": 4.55, "layer_magnetic_order": "none", "layer_thickness_between_outermost_nuclei_Å": 3.97, "layer_strain_when_freed_percent": {"least": -0.2, "greatest": 0.4}, "layer_spacing_in_the_crystal_Å": 6.15, "shortest_contact_between_layers_Å": 3.47}, "ground_state": {"method": "r²SCAN+rVV10", "program": "dft", "energy_above_hull_meV_per_atom": 0, "magnetic_order": "none"}, "notes_on_the_results": {"notes": ["The layer's gap comes out indirect, with its valence top at k = (0.5, 0) and its conduction bottom at Γ, but by under 0.1 eV, too little for the method to settle.", "In HSE06, by the DFT code, at the same positions and without spin–orbit coupling, the layer's gap is 2.62 eV, direct or nearly so. The crystal's gap in HSE06 is 2.33 eV."]}, "run_times": {"this_property": ["r²SCAN+rVV10 single point, 9 runs (10 atoms): from 8 s to 16 s (both of those: 80 k-points) on 4 vCPUs (Intel Xeon), summing to 1.7 min.", "r²SCAN+rVV10 relaxation in a fixed cell, 4 runs (10 atoms, 16 k-points, cell with vacuum, 5 steps): 6 to 8 s each on 16 vCPUs, summing to 28 s.", "r²SCAN+rVV10 single point with band energies, 2 runs (10 atoms, 16 k-points, cell with vacuum): 8 s (bands at 55 k-points) and 10 s (bands at 68 k-points) on 16 vCPUs (AMD EPYC).", "HSE06 single point with band energies (10 atoms, 12 k-points, bands at 1 k-point, cell with vacuum): 7 s on 32 vCPUs (AMD EPYC).", "HSE06 single point with band energies (10 atoms, 40 k-points, bands at 4 k-points): 10 s on 16 vCPUs (AMD EPYC).", "Together these used 26 vCPU-minutes."]}}